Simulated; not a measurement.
{"formula": "MgGaF5", "space_group": "C222_1", "property": "large polarons", "method": {"name": "r²SCAN, by Fröhlich's model and Feynman's solution of it, from the band masses, the Born charges and the vibrations at Γ", "program": "dft", "known_error": "In our tests on six simple semiconductors and halides, the electrons' coupling lay within 20% of the value that follows from measurements in five (listed by Devreese, arXiv:cond-mat/0004497) and was half of it in CuCl (whose measured phonon we took from memory), and holes, edges of d or f bands and compounds of Pb, Bi or Po weren't tested."}, "notes": ["Masses are in electron masses, at the polar phonons' energy from each band edge, and α is the Fröhlich coupling. The model leaves out short-range forces, which can trap a carrier whatever its α.", "Here k is in the reciprocal vectors of the cell that is given.", "The remaining notes are on the crystal's structure and ground state.", "The gap of a halide in r²SCAN is typically 25 to 35% too narrow, by our tests."], "caution": "Some of these results are doubtful; see the notes after them.", "structure": {"cell": {"a": 4.744, "b": 14.141, "c": 4.575}, "sites": [["Mg", "4b", 0, 0.1887, 0.25], ["Ga", "4b", 0, 0.4083, 0.25], ["F", "4a", 0.6626, 0, 0], ["F", "8c", 0.1716, 0.3026, 0.0338], ["F", "8c", 0.1953, 0.1018, 0.9973]], "relaxed_in": "r²SCAN", "starting_structure": "a calculated one, made by putting other elements into a structure from the Materials Project or the Crystallography Open Database and relaxing it with the learned potential PET-OMat"}, "values": {"electron_frohlich_coupling": 3.53, "electron_polaron_binding_meV": 223, "electron_polaron_mass_m_e": 1.2, "hole_frohlich_coupling": 16.7, "hole_polaron_binding_meV": null, "hole_polaron_mass_m_e": null, "mean_longitudinal_polar_phonon_meV": 60}, "ground_state": {"method": "r²SCAN", "program": "dft", "energy_above_hull_meV_per_atom": 17, "magnetic_order": "none"}, "notes_on_the_results": {"notes": ["ε∞ is 2.13 and ε₀ is 6.14, and 1/ε∞ − 1/ε₀, as a mean over directions, is 0.307. The longitudinal polar modes that screen most lie between 34 and 82 meV.", "Electrons, at Γ: the conductivity mass is 0.56, and α uses ⟨√m⟩² = 0.56. Summed over the polar modes, α is 3.53, and with a mean phonon of 60 meV the length √(ħ/2mω) is 10.6 Å. The polaron is bound by 223 meV, and its mass is 1.2.", "Holes, at a point near k = (0.33, 1, 0): the conductivity mass is 11, and α uses ⟨√m⟩² = 13. Summed over the polar modes, α is 16.69, and with a mean phonon of 60 meV the length √(ħ/2mω) is 2.2 Å. The polaron is bound by 1950 meV, and its mass is 26000. With the band's anisotropy, the coupling is taken to add to the polaron's mass as α = 19.10 would in a round band. By direction and band, the masses run from about 5.7 to 28 or more, so one mass stands for them only roughly. The polaron's binding and mass count as no value, since so strongly coupled a carrier may well trap itself and hop, which a large polaron's model doesn't describe."]}, "run_times": {"this_property": ["r²SCAN DFPT Γ-point phonons, permittivity and Born charges with their ground state (14 atoms, 75 k-points, further k-points of its own for the field's response): 27 s on 16 vCPUs (AMD EPYC).", "r²SCAN single point with band energies, 2 runs (14 atoms, 75 k-points): 6 s (bands at 1 k-point) and 15 s (bands at 56 k-points) on 4 vCPUs (AMD EPYC).", "r²SCAN single point with band energies (14 atoms, 75 k-points, bands at 98 k-points): 6 s on 16 vCPUs (AMD EPYC).", "Together these used 10 vCPU-minutes."]}}